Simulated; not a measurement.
{"formula": "Ba2BiSb2", "space_group": "Immm", "property": "relaxed structure and formation energy", "method": {"name": "r²SCAN+rVV10", "program": "dft", "known_error": "On compounds with a large volume per atom in our tests, it missed measured formation enthalpies by 0.06 eV per atom and volumes by 1.7% on average."}, "notes": ["A learned potential took the relaxation's first steps, and DFT finished it. No distortion of lower symmetry was looked for, except any that an order of spins or orbitals brings, so the crystal may be unstable against one.", "The values with spin–orbit coupling rest on a further run, with no atom moved. All the others leave it out.", "The hull is built from a list of measured and predicted phases of these elements, in the same method. Most of those were relaxed by a learned potential and then loosely by DFT, which in a few left the potential's cell as it was.", "Without spin–orbit coupling, which lowers free atoms of Tl, Pb, Bi and Po, the cohesive energy is too high.", "The states at the Fermi level are averaged over about 0.1 eV.", "The formation energy is relative to bcc Ba, rhombohedral Bi and rhombohedral Sb.", "Our list of phases has no other structure of this formula, so none was compared."], "structure": {"cell": {"a": 4.771, "b": 7.622, "c": 10.057}, "sites": [["Ba", "4i", 0, 0, 0.2796], ["Bi", "2b", 0, 0.5, 0.5], ["Sb", "4g", 0, 0.2982, 0]], "relaxed_in": "r²SCAN+rVV10", "before_relaxation": {"source": "a measured one from the Crystallography Open Database", "space_group": "Immm", "cell": {"a": 4.803, "b": 7.688, "c": 9.9}, "sites": [["Ba", "4i", 0, 0, 0.2798], ["Bi", "2b", 0, 0.5, 0.5], ["Sb", "4g", 0, 0.2984, 0]]}}, "values": {"formation_energy_eV_per_atom": -1.025, "energy_above_hull_meV_per_atom": 0, "cohesive_energy_eV_per_atom": 3.54, "band_gap_eV": 0.0, "states_at_fermi_level_per_eV_per_atom": 0.43, "unenhanced_sommerfeld_coefficient_mJ_per_K2_per_mol_of_atoms": 1.0, "density_g_per_cm3": 6.6, "volume_Å3_per_atom": 36.57, "magnetic_order": "none", "formation_energy_with_spin_orbit_eV_per_atom": -1.031, "band_gap_with_spin_orbit_eV": 0.0, "states_at_fermi_level_with_spin_orbit_per_eV_per_atom": 0.4, "dimensions_of_bonding": 3, "is_polar": false, "nearest_neighbours_Å": {"Sb–Sb": 3.08, "Bi–Sb": 3.3, "Ba–Sb": 3.6}, "neighbours": {"Ba": "6 Sb (4 at 3.60 and 2 at 3.62 Å) and 2 Bi at 3.69 Å [2 more Bi at 4.41 Å]", "Bi": "4 Sb at 3.30 Å and 4 Ba at 3.69 Å [4 more Ba at 4.41 Å]", "Sb": "1 Sb at 3.08 Å, 2 Bi at 3.30 Å and 6 Ba (4 at 3.60 and 2 at 3.62 Å)"}, "lowest_mixture_of_other_formulas": [{"formula": "Ba2Sb3", "space_group": "P2_1/c", "share_of_atoms": 0.667, "formation_energy_eV_per_atom": -1.057, "structure_is_from": "the Materials Project"}, {"formula": "Ba2Bi3", "space_group": "Immm", "share_of_atoms": 0.333, "formation_energy_eV_per_atom": -0.952, "structure_is_from": "the Materials Project"}], "energy_above_that_mixture_meV_per_atom": -4}, "measured": ["Measured at an unlisted temperature: a = 4.803 Å, b = 7.688 Å and c = 9.900 Å (Ponou and Fässler, Inorganic Chemistry, 2004; COD 4311687). The relaxed volume is the same. In the measured cell, the relaxed fractional coordinates put every atom within 0.01 Å of its measured place.", "Measured: volume 36.55 Å³/atom (293 K, diffraction)."], "notes_on_the_results": {"notes": ["The relaxed crystal is itself among the listed phases, and the Materials Project or the COD lists a sample in its space group.", "No lower state came from starting with parallel or opposed spins."]}, "run_times": {"relaxation_and_ground_state": ["r²SCAN+rVV10 single point, 5 runs (5 atoms): from 6 s (192 k-points, light settings) to 22 s (192 k-points, spin-polarised, light settings) on 4 vCPUs, summing to 64 s.", "r²SCAN+rVV10 single point, 3 runs (10 atoms, 96 k-points, spin-polarised, light settings): 10 to 24 s each on 16 vCPUs, summing to 51 s.", "r²SCAN+rVV10 relaxation, 2 runs (5 atoms): 17 s (540 k-points, 5 steps) and 48 s (256 k-points, 7 steps) on 16 vCPUs.", "r²SCAN+rVV10 single point with band energies (5 atoms, 256 k-points, bands at 228 k-points): 11 s on 16 vCPUs (Intel Xeon).", "r²SCAN+rVV10 single point with density of states (5 atoms, 135 k-points, 1,080-point k-mesh for the density of states): 6 s on 16 vCPUs (AMD EPYC).", "r²SCAN+rVV10+SOC single point with density of states (5 atoms, 135 k-points, 1,080-point k-mesh for the density of states): 45 s on 16 vCPUs (AMD EPYC).", "Together these used 52 vCPU-minutes."]}}